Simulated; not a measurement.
{"formula": "NaGd2F7", "space_group": "R-3m", "property": "electric field gradients and quadrupole couplings", "method": {"name": "r²SCAN", "program": "dft", "known_error": "In our tests on 74 crystals, none a known magnet or with a U, 83 quadrupole couplings lay typically 10% from the measured ones, but small ones can be far off, and in four salts with nearly degenerate d orbitals Fe's Mössbauer splittings were mostly 1.6 to 3 times too large."}, "notes": ["The gradients are for atoms at rest. Vzz is the tensor's principal value of largest size. A coupling is the size of eQVzz/h, for the isotope's tabulated quadrupole moment Q (Stone, IAEA, INDC(NDS)-0833, 2021). A site's number counts its element's sites in the structure's order.", "Spin–orbit coupling is left out, which can move the gradients at and beside Gd. In our tests it moved some heavy elements' by next to nothing, and Bi's in Bi₂Se₃ by over half.", "The gradient at Gd is less sure than the known error says: in our tests on three metals, Gd's was 0.4 to 1.6 times the measured one.", "The gradients are those of the magnetic state, whose order, uneven filling of the orbitals or slight distortion can give a site a gradient or an asymmetry that the structure's symmetry forbids. Where it makes a site's atoms differ, the largest is given. An NQR line leaves out the hyperfine field of that order, which would split it.", "The remaining notes are on the crystal's structure and ground state.", "The gap of a halide in r²SCAN is typically 25 to 35% too narrow, by our tests.", "r²SCAN can choose the wrong magnetic order, or give one to a crystal that really has none."], "caution": "The crystal's structure or ground state is in some doubt; see the notes after the results.", "structure": {"cell": {"a": 3.993, "c": 31.982}, "sites": [["Na", "3a", 0, 0, 0], ["Gd", "6c", 0, 0, 0.4301], ["F", "3b", 0, 0, 0.5], ["F", "6c", 0, 0, 0.0794], ["F", "6c", 0, 0, 0.2217], ["F", "6c", 0, 0, 0.3624]], "relaxed_in": "r²SCAN", "starting_structure": "a calculated one, made by putting other elements into a structure from the Materials Project or the Crystallography Open Database and relaxing it with the learned potential PET-OMat"}, "values": {"sites": {"Na": {"Vzz_1e21_V_per_m2": 0.56, "asymmetry": 0.0, "Vzz_axis": "along c (towards a neighbouring F)", "isotope": "23Na", "quadrupole_coupling_size_MHz": 1.4, "highest_NQR_line_MHz": 0.702}, "Gd": {"Vzz_1e21_V_per_m2": -16.3, "asymmetry": 0.0, "isotope": "155Gd", "quadrupole_coupling_size_MHz": 502, "highest_NQR_line_MHz": 251}, "F1": {"Vzz_1e21_V_per_m2": 3.39, "asymmetry": 0.0}, "F2": {"Vzz_1e21_V_per_m2": -1.54, "asymmetry": 0.0}, "F3": {"Vzz_1e21_V_per_m2": -2.55, "asymmetry": 0.0}, "F4": {"Vzz_1e21_V_per_m2": 0.58, "asymmetry": 0.0}}}, "ground_state": {"method": "r²SCAN", "program": "dft", "energy_above_hull_meV_per_atom": 78, "magnetic_order": "antiferromagnetic", "kind_of_order_is_decided_in_this_method": false}, "notes_on_the_results": {"notes": ["The remaining notes are on the crystal's structure and ground state.", "The magnetic order is undecided, since the lowest states are too close to rank with confidence.", "The gap depends on the order: in r²SCAN and on the same k-points, another state, with a net moment of 14.0 μB per formula unit, has a gap that is 0.15 eV narrower."]}, "run_times": {"this_property": ["r²SCAN single point with electric field gradients (10 atoms, 338 k-points, spin-polarised): 89 s on 4 vCPUs (Intel Xeon)."]}}